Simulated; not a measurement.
{"formula": "Cu2ZnSnSe2S2", "space_group": "Fmm2", "property": "second-order optical susceptibility", "method": {"name": "r²SCAN perturbation theory to third order, for the electrons at low frequency with the ions held", "program": "The DFT code, with our own scripts for the figures over directions", "known_error": "The error of these figures isn't known, since our tests against measurement counted no such run."}, "notes": ["The response has local fields but no excitons, and keeps r²SCAN's own gap, which is about 0.1 eV on its k-mesh, though a mesh can miss the band edges.", "Copper's filled 3d levels lie too high in r²SCAN, which often makes the gap far too narrow, so the electrons' response may be several times too large.", "Where a cation has a lone pair, as Pb, Bi and Sn can, r²SCAN can greatly overstate the polar distortion, as it did in PbTiO₃ and Sn₂P₂S₆.", "The values leave out spin–orbit coupling.", "The remaining notes are on the crystal's structure and ground state.", "r²SCAN puts Cu's and Ag's filled d levels too high, so such a compound's gap is typically 0.6 to 1.1 eV too narrow, and can close."], "caution": "Some of these results are doubtful; see the notes after them.", "values": {"powder_d_pm_per_V": null, "largest_d_with_pump_and_harmonic_polarised_alike_pm_per_V": null}, "structure": {"cell": {"a": 7.794, "b": 7.877, "c": 11.151}, "sites": [["Cu", "8b", 0.25, 0.25, 0], ["Zn", "4a", 0, 0, 0.2283], ["Sn", "4a", 0, 0, 0.7349], ["Se", "8c", 0, 0.2388, 0.3705], ["S", "8d", 0.2447, 0, 0.1036]], "relaxed_in": "r²SCAN", "starting_structure": "a calculated one from the Materials Project"}, "ground_state": {"method": "r²SCAN", "program": "dft", "energy_above_hull_meV_per_atom": 21, "magnetic_order": "none"}, "notes_on_the_results": {"notes": ["This run failed a check, so its figures are only in these notes, as calculated, and aren't given as values. In r²SCAN the gap is only 0.14 eV, under our limit of 0.3 eV, below which a response of third order may be far off. In r²SCAN the least direct gap is only 0.14 eV, under our limit of 0.7 eV, below which a response of third order depends strongly on the gap, and may not be converged.", "d = χ⁽²⁾/2 in pm/V, with x, y and z along a, b and c: d₃₁ = −950, d₃₃ = −439, d₃₂ = +77.8, and symmetry gives the rest.", "Kurtz and Perry's root mean square over orientations, as for a powder, is 674 pm/V. With the pump and its harmonic polarised alike, d reaches 1193 pm/V, at θ = 51° from z and φ = 0° from x.", "The electrons' refractive index at low frequency is 3.400 for light polarised along a, 3.395 along b and 3.425 along c. Miller's ratio, the powder's d over the cube of the mean susceptibility of 10.6, is 0.565 pm/V. The run bounds its own numerical error at 7.20 pm/V in an entry of d."]}, "run_times": {"this_property": ["r²SCAN DFPT Raman tensors and χ⁽²⁾ with their ground state (8 atoms, 4×4×4 k-mesh, 9×9×9 k-mesh for the density and further k-points of its own for the field's response): 10 min on 16 vCPUs (AMD EPYC)."]}}